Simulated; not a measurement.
{"material": "AgMg(110) on Al-ended Ti₂AlC(0001) (211 MAX structure)", "family": "metal films on conducting carbides and nitrides", "design": {"metal": "AgMg(110)", "substrate": "Ti2AlC(0001):Al"}, "interface": "AgMg(110) on Al-ended Ti₂AlC(0001) (211 MAX structure)", "metal_structure": "caesium chloride", "model": "A clean film on a clean face, at 0 K. It is strained to a common cell with at least six of its atoms to a layer, and never to a smaller one or a multiple of that, even where the two lattices match, so it usually meets the face at many different sites. The work of adhesion is the work to part them, or twice the metal's surface energy if that is less. The contact angle follows from it by the Young–Dupré equation.", "method": "r²SCAN+rVV10 with PAW at 450 eV, in the DFT code. The learned potential PET-MAD searched for the face's reconstruction and the film's placing, and DFT relaxed the lowest that it found, with the ceramic's lower half held and the film's outer layers rigid. There is no dipole correction. Each material's crystal and surface energy, and an insulator's band edges, were calculated once beforehand, and aren't among this design's timed runs.", "check_against_measurements": {"summary": "The work of adhesion was compared with published wetting, mostly read at second hand (Samsonov 1980, Xiao 1996, Nicholas 1998, Frage 2002, and others). Nearly all is of liquid drops, whose works were divided by 0.78, the median ratio of the liquids' measured tensions to the calculated surface energies. Only six pairs on these crystals were scored, too few for a verdict. Changes between Ag, Cu, Co and Ni on TiN were 0.89 J/m² off, against 1.68 for predicting none. The one change of substrate was 2.7 J/m² off, against a single doubtful angle for Co on ZrN, so the least change is supported only for a change of metal. On TiN and TiC, Ag, Cu, Co and Sn came out 0.5 to 1.2 J/m² too high. Pairs that reacted in the laboratory or were disputed were left out, though some are allowed here, such as Co on TiC. The angle was not scored, and the height is unchecked. Those six are all on the rock salt structure. Two that were found later, Cu on Mo₂C and Ag on Ti₂SnC, were missed by 0.1 and 0.2 J/m². The second was calculated to wet fully, so its value is just twice silver's surface energy. The other structures are unchecked, as are films of Sb, Bi and compounds.", "properties": {"work of adhesion": {"bar": "missed, with an error in a change of 1.30 J/m² where at most 0.45 was allowed, on 4 independent changes where 8 were needed", "least_change_taken_as_resolved": "1.5 J/m²"}}}, "warnings": ["This face's ending names its highest atoms, or an ionic crystal's highest cation, which needn't make up its whole outer plane.", "The film is perfectly ordered, and none of its elements is let gather at a face. Its contact angle is only formal."], "work_of_adhesion_J_per_m2": 2.0, "work_to_part_J_per_m2": 2.0, "work_to_part_before_sides_relax_J_per_m2": 2.2, "work_to_part_by_PET_MAD_J_per_m2": 1.88, "given_back_as_sides_relax_J_per_m2": {"film": 0.16, "ceramic": 0.04}, "contact_angle_degrees": 33, "metal_surface_energy_J_per_m2": 1.09, "ceramic_surface_energy_mean_of_both_faces_J_per_m2": 2.33, "first_layer_above_highest_ceramic_atom_angstrom": 2.29, "first_layer_to_nearest_ceramic_atom": {"Ag–Al": {"least_angstrom": 2.59, "mean_angstrom": 2.65, "film_atoms": 6, "film_atoms_near_the_least": 6, "near_means_within_angstrom": 0.35}, "Ag–Ti": {"least_angstrom": 4.41, "mean_angstrom": 4.65, "film_atoms": 6, "film_atoms_near_the_least": 5, "near_means_within_angstrom": 0.35}, "Ag–C": {"least_angstrom": 5.59, "mean_angstrom": 5.81, "film_atoms": 6, "film_atoms_near_the_least": 5, "near_means_within_angstrom": 0.35}, "Mg–Al": {"least_angstrom": 2.78, "mean_angstrom": 2.84, "film_atoms": 6, "film_atoms_near_the_least": 6, "near_means_within_angstrom": 0.35}, "Mg–Ti": {"least_angstrom": 4.76, "mean_angstrom": 4.79, "film_atoms": 6, "film_atoms_near_the_least": 6, "near_means_within_angstrom": 0.35}, "Mg–C": {"least_angstrom": 5.92, "mean_angstrom": 5.98, "film_atoms": 6, "film_atoms_near_the_least": 6, "near_means_within_angstrom": 0.35}}, "in_the_top_angstrom_of_a_cell_of_the_bare_face": "1 Al", "area_angstrom2": 88.6, "film_principal_strains": [0.0149, -0.0483], "angle_as_laid_between_film_shortest_in_plane_bond_and_face_shortest_repeat_degrees": 13.9, "k_mesh": [3, 3, 1], "crystals": ["Ti₂AlC is indexed in P63/mmc, with a = 3.049 Å, c = 13.687 Å, as DFT relaxed it. It started from the Materials Project's entry mp-12990, which PET-MAD relaxed first.", "AgMg is indexed in Pm-3m, with a = 3.288 Å, as DFT relaxed it. It started from the Crystallography Open Database's entry 1509456, which PET-MAD relaxed first."], "structure_relaxed_by_PET_MAD": {"cell_angstrom": [[1.525, 7.923, 0.0], [-10.673, 2.641, 0.0], [0.0, 0.0, 31.883]], "elements": ["Al", "Al", "Al", "Al", "Al", "Al", "Al", "Al", "Al", "Al", "Al", "Ti", "Ti", "Ti", "Ti", "Ti", "Ti", "Ti", "Ti", "Ti", "Ti", "Ti", "C", "C", "C", "C", "C", "C", "C", "C", "C", "C", "C", "Ti", "Ti", "Ti", "Ti", "Ti", "Ti", "Ti", "Ti", "Ti", "Ti", "Ti", "Al", "Al", "Al", "Al", "Al", "Al", "Al", "Al", "Al", "Al", "Al", "Ti", "Ti", "Ti", "Ti", "Ti", "Ti", "Ti", "Ti", "Ti", "Ti", "Ti", "C", "C", "C", "C", "C", "C", "C", "C", "C", "C", "C", "Ti", "Ti", "Ti", "Ti", "Ti", "Ti", "Ti", "Ti", "Ti", "Ti", "Ti", "Mg", "Mg", "Mg", "Mg", "Mg", "Mg", "Ag", "Ag", "Ag", "Ag", "Ag", "Ag", "Mg", "Mg", "Mg", "Mg", "Mg", "Mg", "Ag", "Ag", "Ag", "Ag", "Ag", "Ag", "Mg", "Mg", "Mg", "Mg", "Mg", "Mg", "Ag", "Ag", "Ag", "Ag", "Ag", "Ag", "Mg", "Mg", "Mg", "Mg", "Mg", "Mg", "Ag", "Ag", "Ag", "Ag", "Ag", "Ag"], "positions_angstrom": [[-0.023, 3.558, 16.865], [-7.536, 6.026, 16.873], [-4.491, 6.083, 16.867], [-1.5, 1.078, 16.868], [-9.156, 3.537, 16.912], [-6.187, 3.435, 16.858], [-3.098, 3.603, 16.866], [-9.236, 8.885, 16.977], [-6.234, 8.626, 16.879], [-3.114, 8.799, 16.92], [-1.456, 6.232, 16.879], [-9.139, 7.054, 14.656], [-6.095, 7.013, 14.624], [-3.048, 7.042, 14.645], [0.008, 1.783, 14.639], [-7.629, 4.387, 14.619], [-4.595, 4.388, 14.631], [-1.53, 4.415, 14.627], [-7.635, 9.684, 14.643], [-6.123, 1.737, 14.647], [-3.06, 1.776, 14.632], [-0.001, 7.072, 14.652], [-7.628, 7.919, 13.488], [-4.578, 7.912, 13.481], [-1.528, 7.93, 13.489], [-9.15, 5.292, 13.481], [-6.105, 5.268, 13.464], [-3.056, 5.282, 13.48], [0.003, 5.293, 13.493], [-7.634, 2.627, 13.478], [-4.587, 2.633, 13.483], [-1.528, 2.651, 13.479], [-0.002, 0.01, 13.488], [-0.001, 3.531, 12.333], [-7.63, 6.162, 12.326], [-4.575, 6.155, 12.325], [-1.527, 0.886, 12.334], [-9.155, 3.522, 12.33], [-6.107, 3.508, 12.325], [-3.056, 3.521, 12.328], [-9.153, 8.807, 12.339], [-6.106, 8.795, 12.331], [-3.055, 8.798, 12.334], [-1.524, 6.168, 12.335], [-9.148, 7.042, 10.059], [-6.099, 7.042, 10.059], [-3.049, 7.042, 10.059], [0.0, 1.761, 10.059], [-7.624, 4.401, 10.059], [-4.574, 4.401, 10.059], [-1.525, 4.401, 10.059], [-7.624, 9.683, 10.059], [-6.099, 1.761, 10.059], [-3.049, 1.761, 10.059], [0.0, 7.042, 10.059], [-0.001, 3.52, 7.792], [-7.624, 6.161, 7.792], [-4.575, 6.161, 7.792], [-1.525, 0.88, 7.792], [-9.149, 3.52, 7.792], [-6.1, 3.52, 7.792], [-3.05, 3.52, 7.792], [-9.149, 8.802, 7.792], [-6.1, 8.802, 7.792], [-3.05, 8.802, 7.792], [-1.525, 6.161, 7.792], [-7.624, 7.922, 6.618], [-4.575, 7.922, 6.618], [-1.525, 7.922, 6.618], [-9.149, 5.281, 6.618], [-6.099, 5.281, 6.618], [-3.05, 5.281, 6.618], [-0.001, 5.281, 6.618], [-7.624, 2.641, 6.618], [-4.575, 2.641, 6.618], [-1.525, 2.641, 6.618], [1.524, 7.922, 6.618], [-9.149, 7.042, 5.5], [-6.099, 7.042, 5.5], [-3.05, 7.042, 5.5], [-0.0, 1.761, 5.5], [-7.624, 4.401, 5.5], [-4.575, 4.401, 5.5], [-1.525, 4.401, 5.5], [-7.624, 9.683, 5.5], [-6.099, 1.761, 5.5], [-3.05, 1.761, 5.5], [-0.0, 7.042, 5.5], [2.001, 10.152, 19.375], [-3.267, 11.662, 19.348], [-0.212, 7.784, 19.368], [-6.666, 15.194, 19.351], [-5.41, 9.539, 19.366], [-1.295, 13.839, 19.365], [-0.647, 10.648, 19.159], [-5.986, 12.31, 19.064], [-2.831, 8.725, 19.52], [1.31, 12.949, 19.06], [-8.096, 10.038, 19.182], [-4.003, 14.651, 19.168], [0.405, 12.033, 21.618], [-4.928, 13.393, 21.614], [-1.817, 9.876, 21.749], [1.178, 6.304, 21.67], [-7.165, 11.169, 21.655], [-4.187, 7.649, 21.704], [0.807, 9.157, 21.67], [-4.473, 10.55, 21.726], [-1.518, 6.968, 21.676], [-7.602, 14.011, 21.722], [-6.827, 8.327, 21.568], [-2.261, 12.724, 21.774], [1.943, 10.295, 24.058], [-3.393, 11.616, 24.058], [-0.344, 8.094, 24.058], [-6.443, 15.137, 24.058], [-5.68, 9.415, 24.058], [-1.106, 13.816, 24.058], [-0.725, 10.955, 24.059], [-6.062, 12.276, 24.059], [-3.012, 8.755, 24.059], [1.562, 13.156, 24.059], [-8.349, 10.075, 24.059], [-3.774, 14.476, 24.059], [0.418, 12.056, 26.383], [-4.918, 13.376, 26.383], [-1.869, 9.855, 26.383], [1.181, 6.334, 26.383], [-7.205, 11.175, 26.383], [-4.156, 7.654, 26.383], [0.8, 9.195, 26.383], [-4.537, 10.515, 26.383], [-1.487, 6.994, 26.383], [-7.586, 14.036, 26.383], [-6.824, 8.314, 26.383], [-2.25, 12.716, 26.383]]}, "structure_relaxed_by_DFT": {"cell_angstrom": [[1.525, 7.923, 0.0], [-10.673, 2.641, 0.0], [0.0, 0.0, 31.883]], "elements": ["Al", "Al", "Al", "Al", "Al", "Al", "Al", "Al", "Al", "Al", "Al", "Ti", "Ti", "Ti", "Ti", "Ti", "Ti", "Ti", "Ti", "Ti", "Ti", "Ti", "C", "C", "C", "C", "C", "C", "C", "C", "C", "C", "C", "Ti", "Ti", "Ti", "Ti", "Ti", "Ti", "Ti", "Ti", "Ti", "Ti", "Ti", "Al", "Al", "Al", "Al", "Al", "Al", "Al", "Al", "Al", "Al", "Al", "Ti", "Ti", "Ti", "Ti", "Ti", "Ti", "Ti", "Ti", "Ti", "Ti", "Ti", "C", "C", "C", "C", "C", "C", "C", "C", "C", "C", "C", "Ti", "Ti", "Ti", "Ti", "Ti", "Ti", "Ti", "Ti", "Ti", "Ti", "Ti", "Mg", "Mg", "Mg", "Mg", "Mg", "Mg", "Ag", "Ag", "Ag", "Ag", "Ag", "Ag", "Mg", "Mg", "Mg", "Mg", "Mg", "Mg", "Ag", "Ag", "Ag", "Ag", "Ag", "Ag", "Mg", "Mg", "Mg", "Mg", "Mg", "Mg", "Ag", "Ag", "Ag", "Ag", "Ag", "Ag", "Mg", "Mg", "Mg", "Mg", "Mg", "Mg", "Ag", "Ag", "Ag", "Ag", "Ag", "Ag"], "positions_angstrom": [[-0.038, 3.572, 16.87], [-7.534, 6.028, 16.868], [-4.476, 6.087, 16.854], [-1.528, 1.104, 16.862], [-9.168, 3.564, 16.887], [-6.176, 3.42, 16.853], [-3.098, 3.597, 16.858], [-9.263, 8.872, 16.962], [-6.272, 8.624, 16.898], [-3.094, 8.807, 16.892], [-1.466, 6.235, 16.871], [-9.143, 7.056, 14.657], [-6.095, 7.017, 14.625], [-3.05, 7.042, 14.632], [0.003, 1.785, 14.633], [-7.629, 4.392, 14.617], [-4.597, 4.39, 14.625], [-1.536, 4.416, 14.625], [-7.64, 9.69, 14.64], [-6.125, 1.74, 14.641], [-3.064, 1.779, 14.622], [-0.004, 7.074, 14.644], [-7.629, 7.923, 13.493], [-4.582, 7.914, 13.48], [-1.53, 7.933, 13.485], [-9.152, 5.296, 13.484], [-6.108, 5.272, 13.464], [-3.06, 5.283, 13.479], [-0.0, 5.297, 13.497], [-7.638, 2.631, 13.481], [-4.594, 2.635, 13.481], [-1.531, 2.654, 13.479], [-0.005, 0.014, 13.488], [-0.003, 3.535, 12.341], [-7.634, 6.166, 12.336], [-4.579, 6.158, 12.33], [-1.529, 0.89, 12.338], [-9.157, 3.526, 12.336], [-6.111, 3.51, 12.33], [-3.06, 3.524, 12.333], [-9.154, 8.809, 12.346], [-6.11, 8.797, 12.339], [-3.059, 8.802, 12.337], [-1.526, 6.17, 12.34], [-9.148, 7.042, 10.059], [-6.099, 7.042, 10.059], [-3.049, 7.042, 10.059], [0.0, 1.761, 10.059], [-7.624, 4.401, 10.059], [-4.574, 4.401, 10.059], [-1.525, 4.401, 10.059], [-7.624, 9.683, 10.059], [-6.099, 1.761, 10.059], [-3.049, 1.761, 10.059], [0.0, 7.042, 10.059], [-0.001, 3.52, 7.792], [-7.624, 6.161, 7.792], [-4.575, 6.161, 7.792], [-1.525, 0.88, 7.792], [-9.149, 3.52, 7.792], [-6.1, 3.52, 7.792], [-3.05, 3.52, 7.792], [-9.149, 8.802, 7.792], [-6.1, 8.802, 7.792], [-3.05, 8.802, 7.792], [-1.525, 6.161, 7.792], [-7.624, 7.922, 6.618], [-4.575, 7.922, 6.618], [-1.525, 7.922, 6.618], [-9.149, 5.281, 6.618], [-6.099, 5.281, 6.618], [-3.05, 5.281, 6.618], [-0.001, 5.281, 6.618], [-7.624, 2.641, 6.618], [-4.575, 2.641, 6.618], [-1.525, 2.641, 6.618], [1.524, 7.922, 6.618], [-9.149, 7.042, 5.5], [-6.099, 7.042, 5.5], [-3.05, 7.042, 5.5], [-0.0, 1.761, 5.5], [-7.624, 4.401, 5.5], [-4.575, 4.401, 5.5], [-1.525, 4.401, 5.5], [-7.624, 9.683, 5.5], [-6.099, 1.761, 5.5], [-3.05, 1.761, 5.5], [-0.0, 7.042, 5.5], [1.981, 10.101, 19.374], [-3.273, 11.703, 19.345], [-0.144, 7.769, 19.355], [-6.692, 15.158, 19.36], [-5.34, 9.532, 19.36], [-1.304, 13.858, 19.359], [-0.645, 10.676, 19.166], [-5.999, 12.297, 19.024], [-2.762, 8.725, 19.468], [1.299, 12.951, 19.077], [-8.007, 9.979, 19.077], [-4.042, 14.653, 19.116], [0.418, 12.021, 21.61], [-4.92, 13.389, 21.579], [-1.834, 9.869, 21.731], [1.204, 6.293, 21.641], [-7.181, 11.148, 21.606], [-4.167, 7.647, 21.662], [0.782, 9.158, 21.706], [-4.484, 10.567, 21.737], [-1.492, 6.95, 21.648], [-7.597, 13.98, 21.723], [-6.801, 8.321, 21.552], [-2.241, 12.715, 21.761], [1.944, 10.29, 24.026], [-3.392, 11.61, 24.026], [-0.343, 8.089, 24.026], [-6.442, 15.131, 24.026], [-5.679, 9.409, 24.026], [-1.105, 13.811, 24.026], [-0.724, 10.95, 24.026], [-6.06, 12.27, 24.026], [-3.011, 8.749, 24.026], [1.563, 13.151, 24.026], [-8.347, 10.07, 24.026], [-3.773, 14.471, 24.026], [0.42, 12.05, 26.351], [-4.917, 13.371, 26.351], [-1.867, 9.85, 26.351], [1.182, 6.328, 26.351], [-7.204, 11.17, 26.351], [-4.154, 7.649, 26.351], [0.801, 9.189, 26.351], [-4.536, 10.51, 26.351], [-1.486, 6.989, 26.351], [-7.585, 14.031, 26.351], [-6.823, 8.309, 26.351], [-2.248, 12.71, 26.351]]}, "run_times": ["search of a film's placings with PET-MAD (136 atoms): 86 s on 16 vCPUs (AMD EPYC).", "r²SCAN+rVV10 relaxation of a slab, 5 runs (48 to 136 atoms): 29 to 292 s each on 16 vCPUs (AMD EPYC, Intel Xeon)."]}